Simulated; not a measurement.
{"formula": "LiHSeO3", "space_group": "P2_12_12_1", "property": "band gap", "method": {"name": "HSE06, without phonons or spin–orbit coupling, but for the values that name the coupling", "program": "dft"}, "notes": ["HSE06's band edges were sought on its k-mesh, at points where the ground state's bands lie at or near their edges, and where its own levels pointed to a narrower gap. So a place that symmetry doesn't fix is usually taken from those bands, and is only rough.", "Coordinates of k are in the reciprocal axes of the conventional cell."], "values": {"band_gap_eV": 5.92, "gap_type": "indirect", "valence_top_at": "zone-boundary point k = (0.5, 0, 0)", "conduction_bottom_at": "near k = (0.01, 0.45, 0)", "least_direct_gap_eV": 6.2, "least_direct_gap_at": "zone-boundary point k = (0.5, 0.5, 0)", "band_gap_with_spin_orbit_eV": 5.92}, "structure": {"cell": {"a": 5.058, "b": 5.223, "c": 11.191}, "sites": [["Li", "4a", 0.0067, 0.0666, 0.1671], ["H", "4a", 0.0174, 0.0626, 0.5803], ["Se", "4a", 0.1182, 0.4845, 0.6027], ["O", "4a", 0.1424, 0.4135, 0.1929], ["O", "4a", 0.1808, 0.1437, 0.6155], ["O", "4a", 0.2366, 0.5422, 0.4658]], "relaxed_in": "r²SCAN", "starting_structure": "a calculated one from the Materials Project"}, "ground_state": {"method": "r²SCAN", "program": "dft", "energy_above_hull_meV_per_atom": 0, "band_gap_eV": 4.87, "magnetic_order": "none"}, "notes_on_the_results": {"notes": ["Spin–orbit coupling doesn't change the gap in r²SCAN on this structure, and so is taken not to change HSE06's."], "on_the_method": {"known_error": "In our tests on crystals other than halides to which it gave 4 to 6 eV, HSE06 missed 14 measured band gaps by 0.4 eV on average, nearly always too narrow, and 28 edges of absorption by as much, either way."}}, "run_times": {"this_property": ["HSE06 single point with band energies (24 atoms, 18 k-points, bands at 8 k-points): 32 s on 16 vCPUs (AMD EPYC).", "r²SCAN+SOC single point with band energies (24 atoms, 32 k-points, with a search for the band edges over many further k-points): 67 s on 16 vCPUs (AMD EPYC).", "Together these used 26 vCPU-minutes.", "Of these, the runs added for a study of the band edges with spin–orbit coupling (methods run: r²SCAN+SOC) used 18 vCPU-minutes.", "A calculation may also rest on runs that weren't added for it."]}}